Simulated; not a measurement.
{"formula": "La4Ir2Sn", "space_group": "Cmcm", "property": "Mössbauer parameters", "of": {"nucleus": "193Ir"}, "method": {"name": "r²SCAN", "program": "dft", "known_error": "These runs use's own PAW data, which differ from the ground state's."}, "notes": ["Spin–orbit coupling is left out, which can move the gradients at and beside Ir and Sn. In our tests it moved some heavy elements' by next to nothing, and Bi's in Bi₂Se₃ by over half."], "values": {"sites": {"Ir": {"isomer_shift_mm_per_s": 3.62, "quadrupole_splitting_mm_per_s": 3.52, "Vzz_1e21_V_per_m2": 22.8, "asymmetry": 0.11, "Vzz_axis": "towards a neighbouring La"}}}, "structure": {"cell": {"a": 4.427, "b": 13.763, "c": 14.048}, "sites": [["La", "4a", 0, 0, 0], ["La", "4c", 0, 0.4419, 0.25], ["La", "8f", 0, 0.2721, 0.6084], ["Ir", "8f", 0, 0.3707, 0.0627], ["Sn", "4c", 0, 0.1139, 0.25]], "relaxed_in": "r²SCAN", "starting_structure": "a calculated one from the Alexandria database"}, "ground_state": {"method": "r²SCAN", "program": "dft", "energy_above_hull_meV_per_atom": 43, "magnetic_order": "none"}, "notes_on_the_results": {"notes": ["The parameters are for atoms at rest. Velocities are for the γ ray of 73 keV. The splitting has the sign of eQVzz, for the ground level's tabulated quadrupole moment Q of +751 mb (Stone, IAEA, INDC(NDS)-0833, 2021).", "By Löwdin's projections in the DFT code, Ir's d orbitals hold 8.17 electrons, and dxy + dx²−y² − (dxz + dyz)/2 − dz² is +0.10, with z along the axis of Vzz. These counts move charge from anions to cations, so they compare only between sites with like neighbours, and to about 0.03 electron. A positive imbalance makes Vzz more positive, but uneven p orbitals, which aren't counted, often outweigh it.", "The isomer shift is against Ir metal, from the density at the nucleus by a straight line that is fitted to the measured shifts of 7 sites. So few sites make the known error itself unsure, and five of them are complex ions, which we calculated in salts of our own choice."]}, "run_times": {"this_property": ["r²SCAN single point with electric field gradients (14 atoms, 450 k-points): 3.4 min on 4 vCPUs (Intel Xeon).", "r²SCAN single point with electric field gradients on a coarser k-mesh as a check (14 atoms, 216 k-points): 69 s on 4 vCPUs (Intel Xeon).", "r²SCAN single point (14 atoms, 216 k-points): 32 s on 16 vCPUs (AMD EPYC).", "Together these used 27 vCPU-minutes."]}}